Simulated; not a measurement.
{"formula": "C16H16Np", "space_group": "P2_1/c", "property": "band gap", "method": {"name": "HSE06, without phonons or spin–orbit coupling", "program": "dft", "known_error": "We have no test on such magnets, and in our tests on four magnetic dioxides of actinides HSE06 missed the measured gap by 0.3 eV on average."}, "notes": ["The least direct gap is taken within one spin.", "Spin–orbit coupling, which is left out, splits a partly filled f shell, and may change this gap markedly.", "Coordinates of k are in the reciprocal axes of the conventional cell.", "The remaining notes are on the crystal's structure and ground state.", "A partly filled 5f shell has several states in r²SCAN, and a calculation can end in one that is up to 0.1 eV per atom above the lowest, with another gap and another ranking of the magnetic orders.", "The ground state's moments on neptunium are the spins alone, without the orbital moments that spin–orbit coupling brings. The real moments on neptunium, and their order, may be quite different, or they may vanish.", "r²SCAN puts the filled 5f levels of neptunium too high and the empty ones too low, so the real gap may be much wider than r²SCAN's.", "r²SCAN+rVV10 can choose the wrong magnetic order, or give one to a crystal that really has none."], "caution": "The crystal's structure or ground state is in some doubt; see the notes after the results.", "structure": {"cell": {"a": 6.94, "b": 8.605, "c": 11.573, "beta": 117.48}, "sites": [["Np", "2a", 0, 0, 0], ["C", "4e", 0.0541, 0.0162, 0.7878], ["C", "4e", 0.0992, 0.7004, 0.0303], ["C", "4e", 0.1275, 0.2094, 0.5162], ["C", "4e", 0.1721, 0.5222, 0.7564], ["C", "4e", 0.2356, 0.0927, 0.8857], ["C", "4e", 0.2669, 0.2055, 0.9815], ["C", "4e", 0.2811, 0.7256, 0.63], ["C", "4e", 0.3108, 0.6091, 0.7225], ["H", "4e", 0.1, 0.5758, 0.2411], ["H", "4e", 0.142, 0.6263, 0.9697], ["H", "4e", 0.2145, 0.1411, 0.604], ["H", "4e", 0.2575, 0.0671, 0.3284], ["H", "4e", 0.3878, 0.0453, 0.8962], ["H", "4e", 0.4376, 0.2246, 0.0486], ["H", "4e", 0.4319, 0.743, 0.129], ["H", "4e", 0.4781, 0.5696, 0.7738]], "relaxed_in": "r²SCAN+rVV10", "starting_structure": "a measured one from the Crystallography Open Database"}, "values": {"band_gap_eV": 2.49, "gap_type": "between opposite spins", "valence_top_at": "Γ", "conduction_bottom_at": "zone-boundary point k = (0.5, 0, 0)", "least_direct_gap_eV": 2.83, "least_direct_gap_at": "Γ", "band_gap_with_spin_orbit_eV": null}, "ground_state": {"method": "r²SCAN+rVV10", "program": "dft", "energy_above_hull_meV_per_atom": 167, "band_gap_eV": 1.45, "band_gap_with_spin_orbit_eV": 1.34, "magnetic_order": "ferromagnetic", "kind_of_order_is_decided_in_this_method": false}, "notes_on_the_results": {"notes": ["The valence top is in the minority spin, and the conduction bottom in the other.", "HSE06 with spin–orbit coupling isn't set up here for magnets. The change that the coupling makes in r²SCAN+rVV10 would leave a gap of 2.38 eV, but what it does to this partly filled shell there needn't hold in HSE06.", "The remaining notes are on the crystal's structure and ground state.", "Its volume ends 5% smaller than in the measured structure from which it began. The calculation leaves out thermal and zero-point expansion.", "The magnetic order is undecided, since the lowest states are too close to rank with confidence.", "The gap depends on the order: in r²SCAN+rVV10 and on the same k-points, another state, with opposed spins and no net moment, has a gap that is 0.08 eV wider."]}, "run_times": {"this_property": ["HSE06 single point with band energies (66 atoms, 12 k-points, bands at 8 k-points, spin-polarised): 50 min on 16 vCPUs (Intel Xeon).", "HSE06 single point with band energies (66 atoms, 12 k-points, bands at 8 k-points, spin-polarised): 42 min on 32 vCPUs (Intel Xeon).", "PBEsol+U single point, 2 runs (66 atoms, 6 k-points, spin-polarised): 56 s to 8.1 min each on 4 vCPUs (Intel Xeon).", "PBEsol+U search for the lowest filling of the orbitals (66 atoms, 6 k-points, spin-polarised, light settings): 11 min on 4 vCPUs (Intel Xeon).", "Together these used 37 vCPU-hours."]}}